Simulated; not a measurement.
{"formula": "CaSb2O6", "space_group": "P-31m", "property": "point defect", "of": {"defect": "Ca vacancy"}, "method": {"name": "r²SCAN supercell at one k-point, searched from several starting structures in PBEsol, corrected for its size, and set against HSE06's band edges", "program": "VASP 6.6.1, with our DFT code for the band edges and the permittivity, and pydefect 0.10.1 for the correction"}, "notes": ["Charges from +4 to −2 were calculated, in a supercell of 72 atoms whose images lie 10.1 Å apart. There, at one mean-value k-point, away from Γ, VASP relaxed 46 defect structures with PBEsol, and then, with r²SCAN, the best at each charge that the defect held. A relaxation stops, often at its first step in the second functional, once it is predicted to gain under 4 meV more in the first or 8 meV in the second, and that gain is counted. One that runs out of steps may have up to 50 meV left. The size correction (after Kumagai and Oba) uses a static permittivity of 7.1 to 9.8 by axis.", "At a charge of 0 or above, the vacancy's holes can bond the anions around it in many ways. So further starting structures brought those anions together, or moved one towards the empty site. The most promising new structures, if any, were also relaxed in r²SCAN, and count where it finds them clearly lower. A still lower one isn't ruled out.", "Only the nearest neighbours are listed, so longer bonds may be left out.", "The remaining notes are on the crystal's structure and ground state.", "The gap in r²SCAN is typically 20 to 30% too narrow, by our tests."], "caution": "Some of these results are doubtful; see the notes after them.", "structure": {"cell": {"a": 5.257, "c": 5.032}, "sites": [["Ca", "1a", 0, 0, 0], ["Sb", "2d", "1/3", "2/3", 0.5], ["O", "6k", 0.3682, 0, 0.2832]], "relaxed_in": "r²SCAN", "starting_structure": "a measured one from the Crystallography Open Database"}, "values": {"stable_charges": null, "transition_levels": null, "formation_energy_with_fermi_level_at_valence_band_top_eV": null, "formation_energy_with_fermi_level_in_mid_gap_eV": null}, "ground_state": {"method": "r²SCAN", "program": "our DFT code", "energy_above_hull_meV_per_atom": 0, "magnetic_order": "none"}, "notes_on_the_results": {"notes": ["The band edges are HSE06's, by our DFT code, 4.8 eV apart. Aligned by the mean electrostatic potential, HSE06's valence-band top lies 0.86 eV below r²SCAN's, and its conduction-band bottom 0.32 eV above r²SCAN's, whose gap is 3.59 eV with the supercell's settings. These values leave out spin–orbit coupling, which hardly changes the ground state's gap. Unless it is said below, a deep level stays put while those edges move, so its depth changes by that edge's shift.", "The defect's levels aren't settled, since at a charge of +2 a run didn't finish or didn't settle.", "The study goes on without counting those runs of the defect, so none of the numbers below is settled. That leaves no calculated state at a charge of +2, though one there may be stable. It may lie far lower, so any formation energy below may be far too high, and any charge beyond those that were calculated is a guess. As the Fermi level rises through the gap, the defect's charge goes from +3 to +1, then −1, then −2. (+3/+1) isn't settled: at a charge of +2, a state that holds its electron may be missing. Whatever that state's energy, the charges +3 and +1 cross 0.98 eV above the valence-band top and 3.80 eV below the conduction-band bottom. The charge of +1 may not be stable at all, since the state at a charge of +2 may lie lower. (+1/−1) isn't settled: at a charge of 0, a further hole may well be held like the one before it, but this method can't show by how much. The charge of +1 may not be stable at all, since the state at a charge of 0 may lie lower. (−1/−2) lies 1.84 eV above the valence-band top and 2.95 eV below the conduction-band bottom: its hole traps itself on a single O (one with 2 Sb neighbours). That comes from the closed shell's own orbital, counted from the band edge, which avoids the self-interaction that spreads such a carrier. This level moves with that edge, so HSE06's shift is no part of its depth.", "At a charge of −2, its 6 nearest O (at first 2.40 Å away) move about 0.05 Å outwards. At a charge of +1, with one unpaired electron and 76% of the atoms' spin on one O, one O atom nearby moves 2.4 Å, into the empty site, and then has 1 O at 1.35 Å. At a charge of +3, with one unpaired electron and 76% of the atoms' spin on two O, one O atom nearby moves 2.0 Å, into the empty site, and then has 1 O at 1.19 Å, while one other O atom moves 1.8 Å towards the site. At a charge of −1 the defect has the trapped hole. 84% of its orbital is on one O. The O's 2 bonds to Sb, of 1.95 Å, lengthen by 0.13 Å.", "Formation energy, not settled: 3.50 eV with the Fermi level in mid-gap (2.28 eV at the valence-band top and −1.28 eV at the conduction-band bottom), under the conditions of growth that favour the defect most, with a chemical potential, counted from the element at 0 K, of −7.44 eV for Ca, in equilibrium with O₂ gas at 1000 K and 1 bar and solid SbO₂ from the Materials Project. Under the conditions that favour it least, it costs 2.25 eV more. Where the energy is below zero, the defect would form until it had moved the Fermi level.", "At a charge of −1 the defect can capture an electron from the conduction-band bottom, which frees 2.95 eV. Its luminescence isn't settled, since its levels aren't, so these numbers are only for information. The atoms then move, by 2.0 amu^½ Å in mass-weighted distance, and give 1.22 eV to phonons, so the emission peaks at 1.73 eV. Of that relaxation, 0.35 eV is the correction for the cell's size, mostly for the ions' polarisation beyond it. The motion and its forces are only those within the cell. By the forces that set off that motion, the phonons' mean energy is 62 meV, and so the Huang–Rhys factor is 20. That makes the band 0.65 eV wide at half its height in the cold, and 0.71 eV at 300 K. The two states' parabolas cross 0.61 eV up, which is the classical barrier to capture without light. Any error in HSE06's gap passes into these energies.", "These further numbers aren't settled. A state at a charge of 0 isn't counted, since this method can't put a further, loosely held hole on the same footing as the trapped first one. If it is counted, then by r²SCAN's own states, at +4, +3, +1, 0, −1 and −2, without the trapped one, the metastable (0/−1) lies 1.16 eV above the valence-band top, and (+1/−1) lies 1.29 eV above the valence-band top."], "on_the_method": {"known_error": "This sort of defect wasn't checked systematically, but donors' levels deeper than 0.1 eV were 0.4 eV from measured ones on average, and anion vacancies' 0.6 eV; formation energies were 0.5 eV off for Schottky and Frenkel pairs, nearly all in halides, and a like calculation of neutral oxygen vacancies was 0.8 eV off."}}, "run_times": {"this_property": ["Our DFT code, r²SCAN single point (9 atoms, 96 k-points): 4 s on 4 vCPUs (AMD EPYC).", "Our DFT code, HSE06 single point with band energies (9 atoms, 4×4×4 k-mesh, bands at 2 k-points): 21 s on 16 vCPUs (AMD EPYC).", "Our DFT code, r²SCAN single point with band energies (9 atoms, 150 k-points, bands at 4 k-points): 7 s on 4 vCPUs (AMD EPYC).", "Our DFT code, r²SCAN DFPT Γ-point phonons, permittivity and Born charges with their ground state (9 atoms, 96 k-points, further k-points of its own for the field's response): 13 s on 16 vCPUs (AMD EPYC).", "pydefect, finite-size charge corrections, 55 runs: 2 to 4 s each on 4 vCPUs, summing to 2.2 min.", "Its runs, timed or not, include those on the perfect crystal, and any on an element, but not those behind its hull of competing phases."]}}